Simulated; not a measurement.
{"formula": "V3Pd12Al", "space_group": "P4/mmm", "property": "relaxed structure and formation energy", "method": {"name": "r²SCAN", "program": "dft", "known_error": "On magnetic metals in our tests, it missed measured formation enthalpies by 0.08 eV per atom and volumes by 2% on average. Its competing phases and elements may have used any of our builds. Put on one zero, their energies agreed within 0.13 meV per atom in nine of ten, but about one magnetic run in fifty ended in another state."}, "notes": ["A learned potential took the relaxation's first steps, and DFT finished it. No distortion of lower symmetry was looked for, except any that an order of spins or orbitals brings, so the crystal may be unstable against one.", "The hull is built from a list of measured and predicted phases of these elements, in the same method. Most of those were relaxed by a learned potential and then loosely by DFT, which in a few left the potential's cell as it was.", "In our tests the cohesive energies of 22 transition metals missed by 0.4 eV per atom on average, and a compound carries its elements' errors in proportion.", "The states at the Fermi level are averaged over about 0.1 eV.", "A label such as V1 counts that element's sites, in the structure's order.", "The formation energy is relative to bcc V, fcc Pd (ferromagnetic in r²SCAN, unlike the real metal; the moments lower that metal by about 10 meV per Pd atom) and fcc Al.", "Our list of phases has no other structure of this formula, so none was compared.", "r²SCAN can give a metal moments that are too large, or that the real one lacks, and can choose the wrong order."], "values": {"formation_energy_eV_per_atom": -0.369, "energy_above_hull_meV_per_atom": 4, "cohesive_energy_eV_per_atom": 4.54, "band_gap_eV": 0.0, "states_at_fermi_level_per_eV_per_atom": 0.7, "unenhanced_sommerfeld_coefficient_mJ_per_K2_per_mol_of_atoms": 1.66, "density_g_per_cm3": 10.38, "volume_Å3_per_atom": 14.57, "magnetic_order": "antiferromagnetic", "kind_of_order_is_decided_in_this_method": true, "net_moment_μB_per_formula_unit": 0.0, "dimensions_of_bonding": 3, "is_polar": false, "nearest_neighbours_Å": {"V–Pd": 2.72, "Pd–Al": 2.74}, "neighbours": {"V1 and V2": "12 Pd at 2.72 to 2.76 Å [cuboctahedron]", "Pd1, Pd3 and Pd4": "4 V at 2.74 to 2.76 Å and 8 Pd at 2.74 to 2.75 Å [cuboctahedron]", "Pd2": "4 Al at 2.74 Å and 8 Pd at 2.75 Å [cuboctahedron]", "Pd5": "2 V at 2.72 Å, 8 Pd (6 at 2.74 and 2 at 2.75 Å) and 2 Al at 2.75 Å [cuboctahedron]", "Al": "12 Pd (4 at 2.74 and 8 at 2.75 Å) [cuboctahedron]"}, "shortest_distances_of_other_pairs_Å": {"V–Al": 3.86, "V–V": 3.87, "Al–Al": 3.87}, "lowest_mixture_of_other_formulas": [{"formula": "VPd3", "space_group": "I4/mmm", "share_of_atoms": 0.7, "formation_energy_eV_per_atom": -0.278, "structure_is_from": "the Materials Project"}, {"formula": "Pd13Al5", "space_group": "C2/m", "share_of_atoms": 0.225, "formation_energy_eV_per_atom": -0.714, "structure_is_by_analogy": true}, {"formula": "VPd5", "space_group": "Cmmm", "share_of_atoms": 0.075, "formation_energy_eV_per_atom": -0.224, "structure_is_from": "Alexandria"}], "energy_above_that_mixture_meV_per_atom": 4}, "structure": {"cell": {"a": 3.872, "c": 15.552}, "sites": [["V", "1a", 0, 0, 0], ["V", "2g", 0, 0, 0.2519], ["Pd", "1c", 0.5, 0.5, 0], ["Pd", "1d", 0.5, 0.5, 0.5], ["Pd", "2h", 0.5, 0.5, 0.2504], ["Pd", "4i", 0, 0.5, 0.1257], ["Pd", "4i", 0, 0.5, 0.3746], ["Al", "1b", 0, 0, 0.5]], "relaxed_in": "r²SCAN", "before_relaxation": {"source": "a calculated one from the Alexandria database", "space_group": "P4/mmm", "cell": {"a": 3.895, "c": 15.633}, "sites": [["V", "1a", 0, 0, 0], ["V", "2g", 0, 0, 0.2527], ["Pd", "1c", 0.5, 0.5, 0], ["Pd", "1d", 0.5, 0.5, 0.5], ["Pd", "2h", 0.5, 0.5, 0.249], ["Pd", "4i", 0, 0.5, 0.1247], ["Pd", "4i", 0, 0.5, 0.3729], ["Al", "1b", 0, 0, 0.5]]}}, "run_times": {"relaxation_and_ground_state": ["The learned potential PET-OMat, first guess at the structure, which DFT may not use (16 atoms): 9 s on 4 vCPUs (AMD EPYC).", "r²SCAN single point, 6 runs (16 atoms): from 16 s (196 k-points, light settings) to 86 s (196 k-points, spin-polarised, light settings) on 4 vCPUs (AMD EPYC), summing to 4.0 min.", "r²SCAN single point, 13 runs (spin-polarised): from 15 s (16 atoms, 256 k-points, light settings) to 58 s (32 atoms, 400 k-points) on 16 vCPUs, summing to 6.9 min.", "r²SCAN relaxation, 3 runs (spin-polarised): from 27 s (16 atoms, 196 k-points, 5 steps) to 53 s (16 atoms, 864 k-points, 4 steps) on 16 vCPUs (AMD EPYC), summing to 2.0 min.", "r²SCAN single point with band energies (32 atoms, 400 k-points, bands at 65 k-points, spin-polarised): 98 s on 16 vCPUs (AMD EPYC).", "Together these used 3.1 vCPU-hours."]}}